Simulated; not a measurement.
{"formula": "SrPt2In2", "space_group": "I4/mmm", "property": "optical response and colour of a metal", "method": {"name": "r²SCAN", "program": "dft", "known_error": "In our tests on 21 metals, its reflectance near 633 nm missed the measured one by 4 percentage points in the median, but by 19 to 28 in copper, TiN and AuAl₂, and in an earlier test by 38 in VN."}, "notes": ["The spectrum is that of independent particles, without local fields or spin–orbit coupling. The free electrons' damping isn't calculated, but taken as 0.1 eV. The transitions between bands are smeared by 0.1 eV, and their lifetimes, which would smooth peaks and dips, are left out.", "A reflectance is a flat surface's at normal incidence, and the colour is that of its mirror reflection in daylight. They and ε are means over polarisations. The film is free-standing and has that mean ε, and the sunlight is AM1.5G. The sphere is far smaller than the wavelength, and a value for a range is a mean over photon energy.", "The lowest plasmon is taken as the first energy at which ε₁ rises through zero with an ε₂ under 2, or under 5 if that zero is sharp. The strongest peak of energy loss can lie far higher. Over 8 eV ε₁ often grazes zero, so the plasmon can be many eV wide, and another zero could have counted. Its energy hasn't been tested against measurement."], "caution": "The crystal's structure or ground state is in some doubt; see the notes after the results.", "structure": {"cell": {"a": 4.455, "c": 11.656}, "sites": [["Sr", "2a", 0, 0, 0], ["Pt", "4e", 0, 0, 0.3874], ["In", "4d", 0, 0.5, 0.25]], "relaxed_in": "r²SCAN", "starting_structure": "a calculated one from the Alexandria database"}, "values": {"unscreened_plasma_energy_of_free_electrons_eV": 5.85, "least_unscreened_plasma_energy_over_polarisations_eV": 5.48, "polarisation_of_plasmon_and_onset": "none, as they are those of the mean ε", "lowest_plasmon_eV": 11.73, "interband_onset_eV": null, "reflectance_percent": {"450 nm": 49, "550 nm": 49, "633 nm": 60, "650 nm": 61}, "permittivity_at_633_nm": {"ε1": -6.6, "ε2": 9.0}, "interband_ε2": {"0.5 eV": 39, "0.75 eV": 43, "1 eV": 31, "1.25 eV": 18, "1.5 eV": 12, "2 eV": 8.4, "3 eV": 8.5, "5 eV": 4.9}, "plasmonic_quality_−ε1/ε2_at_633_nm": 0.73, "colour_CIELAB": {"L*": 77, "a*": 7, "b*": 2, "C*": 8}, "sunlight_absorbed_by_an_opaque_piece_percent": 35, "daylight_through_a_10_nm_film_percent": 42, "width_of_hyperbolic_range_eV": 0.0, "absorption_of_a_small_sphere_in_water_um2_per_um3": {"400 to 700 nm": 26, "700 to 1350 nm": 6.1}, "mean_interband_ε2_from_800_to_2500_nm": 29}, "ground_state": {"method": "r²SCAN", "program": "dft", "energy_above_hull_meV_per_atom": 11, "magnetic_order": "none"}, "notes_on_the_results": {"notes": ["The free electrons' plasma energy is 5.85 eV (6.0 across c and 5.5 along c). The mean ε₁ first rises through zero at 6.63 eV, but with an ε₂ of 3.4 that is too damped to count as a plasmon. With such a loss a zero counts only if its width is under a fifth of its energy, and this one's width is 4.22 eV. The lowest zero that is sharp, or has little loss, is the plasmon at 11.73 eV.", "Up to 8 eV, the mean ε₂ of the transitions between bands has local peaks of 45 at 0.7 eV and 10 at 2.6 eV. It is already over 1 at 0.3 eV, the lowest energy that is looked at, so no onset is given. A clear window, in which it stays under 1 just above the plasmon, is looked for only where the plasmon lies under 5 eV.", "At 633 nm, by axis, ε is −3.6 + 9.8i across c and −13 + 7.6i along c. Depending on the polarisation, it reflects 51% across c and 77% along c, a contrast of 26 points.", "The absorption of a small sphere of it in water has no strong, clear peak between 0.5 and 5 eV, but rises to 80 μm² per μm³ by 5 eV. The sphere's plasmon needs ε₁ near −3.5 and a small ε₂.", "From 6.96 eV to 7.23 eV, ε₁ is negative for one polarisation and positive for another, and that is the widest of several such stretches. But to count as hyperbolic it has to be larger in size than ε₂ in both, and no such range is 0.05 eV wide. Within that stretch it comes nearest at 7.08 eV, where ε is −0.15 + 3.8i across c and 1.2 + 3.7i along c.", "The remaining notes are on the crystal's structure and ground state.", "The crystal lies 11 meV per atom above another structure of this formula, one from Alexandria in space group P2_1/m."]}, "run_times": {"this_property": ["r²SCAN single point with independent-particle optics (5 atoms, 512 k-points, 87 bands, k·p interpolation between the k-points): 37 s on 4 vCPUs (AMD EPYC)."]}}